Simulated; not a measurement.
{"formula": "CdCr2O4", "space_group": "Fd-3m", "property": "relaxed structure and ground state", "method": {"name": "optB86b-vdW", "program": "VASP 6.6.1", "in_general": "The crystal is relaxed with density functional theory in VASP, a plane-wave PAW code, using optB86b-vdW, a nonlocal van der Waals functional, with spin. DFT starts from a learned potential's guess (PET-MAD or PET-OMat) where that lies near the starting structure, and from the starting structure too where the guess goes far. A few collinear magnetic orders are tried wherever a moment survives, and the relaxation keeps the starting symmetry unless such an order lowers it. All this is at 0 K, for perfectly ordered crystals, without zero-point energy, spin–orbit coupling or a Hubbard U. VASP gives the energies, forces and stresses, and our own optimiser moves the atoms and the cell, with the stress corrected for the finite cutoff.", "caveats": ["This functional's exchange is a GGA's, which makes a magnetic insulator's gap far too narrow, or closes it. In our test rev-vdW-DF2 gave NiCl₂ 1.0 eV, where HSE06 gave 4.2."]}, "notes": ["This functional's exchange is a GGA's, which makes a magnetic insulator's gap far too narrow, or closes it. In our test rev-vdW-DF2 gave NiCl₂ 1.0 eV, where HSE06 gave 4.2."], "values": {"volume_Å3_per_atom": 11.41, "density_g_per_cm3": 5.83, "formation_energy_eV_per_atom": -1.875, "band_gap_eV": 1.3, "least_direct_gap_eV": 1.45, "magnetic_order": "antiferromagnetic", "net_spin_moment_μB_per_formula_unit": 0.0, "largest_atomic_spin_moment_μB": 2.37}, "structure": {"origin_choice": 2, "cell": {"a": 8.612}, "sites": [["Cd", "8a", 0.125, 0.125, 0.125], ["Cr", "16d", 0.5, 0.5, 0.5], ["O", "32e", 0.2686, 0.2686, 0.2686]], "relaxed_in": "optB86b-vdW", "starting_structure": "a measured one from the Crystallography Open Database", "before_relaxation": {"space_group": "Fd-3m", "origin_choice": 2, "cell": {"a": 8.596}, "sites": [["Cd", "8a", 0.125, 0.125, 0.125], ["Cr", "16d", 0.5, 0.5, 0.5], ["O", "32e", 0.2646, 0.2646, 0.2646]]}}, "measured": ["Measured at an unlisted temperature: a = 8.596 Å (Raccah et al., Journal of Applied Physics, 1966; COD 9012052). The relaxed volume is 0.6% larger. In the measured cell, the relaxed fractional coordinates put every atom within 0.06 Å of its measured place."], "notes_on_the_results": {"notes": ["Relaxed CdCr₂O₄: space group Fd-3m, 14 atoms in the primitive cell, 11.41 Å³ per atom, 5.83 g/cm³", "Neighbours: Cd has 4 O at 2.14 Å [CdO₄ tetrahedron]. Cr has 6 O at 2.01 Å [CrO₆ octahedron, angles 80 to 100°]. O has 3 Cr at 2.01 Å and 1 Cd at 2.14 Å. The shortest Cr–Cr distance is 3.04 Å, Cd–Cr 3.57 Å and Cd–Cd 3.73 Å.", "Formation energy: −1.875 eV per atom, from hcp Cd (space group P6_3/mmc), antiferromagnetic bcc Cr (space group Im-3m) and O₂ molecules.", "Magnetism: antiferromagnetic, with no net moment. Spins are opposed in 2/3 of the Cr–Cr pairs at 3.04 Å. The spins form (210) layers 1.0 Å apart, two up and two down. The moments within atomic spheres, whose radii are about 0.4 of each atom's shortest bond and so grow with it, are Cr ±2.37 μB.", "This is the lowest state found from six collinear starts. On the structure relaxed from parallel spins, rougher runs with fewer k-points give the states these energies in meV per Cr, by the share of Cr–Cr pairs that are opposed: this order (2/3 at 3.05 Å and 1/3 at 5.28 Å), −12.9; 1/3 at 3.05 Å and 2/3 at 5.28 Å, −7.9; 2/3 at 3.05 Å and 2/3 at 5.28 Å, −7.4; half at 3.05 Å and half at 5.28 Å, −5.8; parallel, 0. With each relaxed and with the full k-points, this state lies 15.4 meV per Cr below parallel spins. The list leaves out the state without moments, which lies at +1470.", "This order strains the crystal by up to 0.6% and shifts atoms by up to 0.02 Å, which is averaged out in the structure above.", "Band gap (optB86b-vdW): 1.30 eV, indirect. The least direct gap is 1.45 eV. That is in the zone of the magnetic cell, which is twice as large as the crystal's primitive cell and folds its bands."]}, "run_times": {"this_calculation": ["VASP, optB86b-vdW single point, 8 runs (14 atoms): from 29 s (3×3×3 k-mesh, light settings) to 1.8 min (128 k-points, spin-polarised) on 16 vCPUs, summing to 8.2 min.", "VASP, optB86b-vdW single point, 3 runs (28 atoms, spin-polarised): from 2.0 min (16 k-points, light settings) to 5.2 min (64 k-points) on 32 vCPUs (AMD EPYC), summing to 10 min.", "The learned potential PET-OMat, finite-difference Hessian to precondition DFT's relaxation, 2 runs: 8 s (14 atoms) and 10 s (28 atoms) on 4 vCPUs (Intel Xeon).", "VASP, optB86b-vdW relaxation (14 atoms, 3×3×3 k-mesh, spin-polarised, 3 steps): 1.8 min on 16 vCPUs (AMD EPYC).", "VASP, optB86b-vdW relaxation (28 atoms, 3×3×3 k-mesh, spin-polarised, 4 steps): 5.7 min on 32 vCPUs (AMD EPYC).", "VASP, optB86b-vdW single point with band energies (28 atoms, 64 k-points, bands at 99 k-points, spin-polarised): 24 min on 32 vCPUs (Intel Xeon).", "Together these used 24 vCPU-hours."]}}